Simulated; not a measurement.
{"formula": "ScCu6Ga6", "space_group": "Immm", "property": "relaxed structure and formation energy", "method": {"name": "r²SCAN", "program": "dft", "known_error": "On alloys and other crystals with few anions or none in our tests, it missed measured formation enthalpies by 0.05 eV per atom and volumes by 1.5% on average. Its competing phases and elements may have used any of our builds. Put on one zero, their energies agreed within 0.13 meV per atom in nine of ten, but about one magnetic run in fifty ended in another state."}, "notes": ["A learned potential took the relaxation's first steps, and DFT finished it. No distortion of lower symmetry was looked for, except any that an order of spins or orbitals brings, so the crystal may be unstable against one.", "The hull is built from a list of measured and predicted phases of these elements, in the same method. Most of those were relaxed by a learned potential and then loosely by DFT, which in a few left the potential's cell as it was.", "In our tests the cohesive energies of 22 transition metals missed by 0.4 eV per atom on average, and a compound carries its elements' errors in proportion.", "The states at the Fermi level are averaged over about 0.1 eV.", "A label such as Cu1 counts that element's sites, in the structure's order.", "The formation energy is relative to hcp Sc (ferromagnetic in r²SCAN, unlike the real metal; the moments lower that metal by about 40 meV per Sc atom), fcc Cu and α-Ga.", "Our list of phases has no other structure of this formula, so none was compared."], "values": {"formation_energy_eV_per_atom": -0.277, "energy_above_hull_meV_per_atom": 0, "cohesive_energy_eV_per_atom": 3.69, "band_gap_eV": 0.0, "states_at_fermi_level_per_eV_per_atom": 0.23, "unenhanced_sommerfeld_coefficient_mJ_per_K2_per_mol_of_atoms": 0.55, "density_g_per_cm3": 7.76, "volume_Å3_per_atom": 13.9, "magnetic_order": "none", "dimensions_of_bonding": 3, "is_polar": false, "nearest_neighbours_Å": {"Cu–Cu": 2.49, "Cu–Ga": 2.5, "Ga–Ga": 2.59, "Sc–Ga": 2.87}, "neighbours": {"Sc": "8 Ga (2 at 2.87, 2 at 2.94 and 4 at 2.99 Å) and 12 Cu (4 at 3.21 and 8 at 3.24 Å)", "Cu1": "4 Cu at 2.49 Å, 6 Ga (2 at 2.53, 2 at 2.57 and 2 at 2.69 Å) and 2 Sc at 3.21 Å [distorted icosahedron]", "Cu2": "4 Cu (2 at 2.49 and 2 at 2.54 Å), 6 Ga (2 at 2.50, 2 at 2.57 and 2 at 2.61 Å) and 2 Sc at 3.24 Å [icosahedron]", "Ga1": "7 Ga (1 at 2.59, 2 at 3.00 and 4 at 3.15 Å), 6 Cu (4 at 2.61 and 2 at 2.69 Å) and 1 Sc at 2.87 Å", "Ga2": "6 Cu at 2.57 Å, 7 Ga (1 at 2.68, 2 at 2.88 and 4 at 3.15 Å) and 1 Sc at 2.94 Å", "Ga3": "6 Cu (4 at 2.50 and 2 at 2.53 Å), 5 Ga (2 at 2.88, 2 at 3.00 and 1 at 3.15 Å) and 2 Sc at 2.99 Å"}, "lowest_mixture_of_other_formulas": [{"formula": "Cu10Ga7", "space_group": "C2/m", "share_of_atoms": 0.654, "formation_energy_eV_per_atom": -0.121, "structure_is_by_analogy": true}, {"formula": "Sc3Cu4Ga7", "space_group": "C2/m", "share_of_atoms": 0.269, "formation_energy_eV_per_atom": -0.46, "structure_is_by_analogy": true}, {"formula": "ScGa3", "space_group": "Pm-3m", "share_of_atoms": 0.077, "formation_energy_eV_per_atom": -0.513, "structure_is_from": "the Materials Project"}], "energy_above_that_mixture_meV_per_atom": -35}, "structure": {"cell": {"a": 5.073, "b": 8.332, "c": 8.553}, "sites": [["Sc", "2a", 0, 0, 0], ["Cu", "4h", 0, 0.263, 0.5], ["Cu", "8k", 0.25, 0.25, 0.25], ["Ga", "4g", 0, 0.3447, 0], ["Ga", "4i", 0, 0, 0.3432], ["Ga", "4j", 0.5, 0, 0.1841]], "relaxed_in": "r²SCAN", "before_relaxation": {"source": "a calculated one from the Alexandria database", "space_group": "Immm", "cell": {"a": 5.146, "b": 8.452, "c": 8.633}, "sites": [["Sc", "2a", 0, 0, 0], ["Cu", "4h", 0, 0.2629, 0.5], ["Cu", "8k", 0.25, 0.25, 0.25], ["Ga", "4g", 0, 0.3442, 0], ["Ga", "4i", 0, 0, 0.3431], ["Ga", "4j", 0.5, 0, 0.1824]]}}, "notes_on_the_results": {"notes": ["The relaxed crystal is itself among the listed phases, one from Alexandria.", "No lower state came from starting with parallel or opposed spins."]}, "run_times": {"relaxation_and_ground_state": ["The learned potential PET-MAD, first guess at the structure, which DFT may not use (13 atoms): 14 s on 4 vCPUs (AMD EPYC).", "r²SCAN single point, 6 runs (13 atoms): from 11 s (48 k-points, spin-polarised) to 27 s (180 k-points, spin-polarised, light settings) on 4 vCPUs (AMD EPYC), summing to 1.8 min.", "r²SCAN single point, 4 runs: from 10 s (13 atoms, 500 k-points) to 26 s (26 atoms, 96 k-points, spin-polarised, light settings) on 16 vCPUs (AMD EPYC), summing to 81 s.", "r²SCAN relaxation, 2 runs (13 atoms): 12 s (256 k-points, 5 steps) and 16 s (500 k-points, 4 steps) on 16 vCPUs (AMD EPYC).", "r²SCAN single point with band energies (13 atoms, 256 k-points, bands at 228 k-points): 16 s on 16 vCPUs (AMD EPYC).", "Together these used 41 vCPU-minutes."]}}